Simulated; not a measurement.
{"material": "ZrO2 with Nd on 6.25% of the cation sites and compensating vacancies on 1.56% of the O sites, as a (001) film at -2% biaxial strain", "series": ["ZrO2 with 2 X on cation sites and 1 anion vacancy, in a cell of 32 formula units, as a (001) film at -2% strain: the element X changes", "Fluorite oxides with 2 Nd on cation sites and 1 anion vacancy, in a cell of 32 formula units, as a (001) film at -2% strain: the host changes", "ZrO2 with 2 Nd on cation sites and 1 anion vacancy, in a cell of 32 formula units, as a (001) film: the strain changes"], "method": "Plane-wave PAW DFT in our DFT code, with static nuclei, in a neutral periodic cell of 32 formula units, Zr30Nd2O63. Structures were searched with the learned potential PET-MAD, which also proposed the steps, and relaxed on r²SCAN+rVV10's forces at the k-point (¼, ¼, ¼). Values in r²SCAN, PBEsol and LDA are each relaxed again in that functional, on its own lattice, and HSE06's are single points on the r²SCAN+rVV10 structures. Energies, gaps and charges are taken on four k-points that include Γ, after a search for lower electronic states, which also tries spin in the main method, and in the others if the gap is narrow. A gap is between the last filled and the first empty level there, a defect's included. The smooth cutoff is centred at 570 eV, or 510 eV in HSE06. The film is a bulk cell with no surfaces, whose plane is held at this strain from the same composition's stress-free polar phase (positive is tensile). It can stretch and shear out of that plane. The polar phase's long axis is a, its polar and spacer layers alternate along b, and its polar axis is c. Space groups are those of the pure oxides. Each phase was tested for a plateau by relaxing its atoms further, towards 0.001 eV/Å, and then its cell if they moved, and any fall of over 0.5 meV per formula unit was kept. The cations are in one fixed quasi-random arrangement. The 4f shell of Nd is held in the core. Coordinations are Hoppe's effective ones, with their weighted bond lengths. PET-MAD tried each compensating vacancy or guest anion on each site in turn, separately in each stress-free phase. The search for the tetragonal phase leans against forms in which Hf and Zr lose their eighth bond, and of two searches for a sevenfold phase, one that keeps it whole is preferred to one that half collapses. Each rival phase is clamped to the same plane, in the lowest of the orientations that fit it best. The polar phase has the film's named orientation, and is listed again in its own lowest one, which is the fair match for its rivals. Lattices are in the first one's axes. The orientations that are tried follow the pure phase's shape and symmetry, so with dopants or vacancies an untried one can lie lower. The other methods keep the main one's orientations, which needn't be their lowest, as the functionals differ in how far they favour a denser one. A phase that wasn't found may last in an orientation that fits less well. Two cells' levels are lined up by the mean electrostatic potential at their O atoms. There is no vibrational, surface or interface energy.", "known_errors": ["The checks against measurements give mean differences, for r²SCAN+rVV10 unless another method is named. Our marks were set beforehand. A value's is in brackets, and changes between compositions or stresses have to be within 50% of their size, with 80% going the right way.", "The polar phase's lattice constants, against measured ones of HfO2 with Ce, Y or Zr and of ZrO2: 0.6% off on 16 values (mark 1%). This met our marks.", "The HSE06 gap, against a film of Hf0.5Zr0.5O2: 6% too high on 1 value (mark 10%). This met our marks.", "The tetragonal phase's energy over the monoclinic's at 0 K, against the heats of that change in hot HfO2 and ZrO2: 28% too high on 2 values (mark 30%); the change is 98% off. This missed our marks.", "Whether the dopants with which one lab found a high remanent polarisation (Y, La, Sr, Ba, Nd, Sm and Er) favour polar over monoclinic HfO2, at 6.25%, more than those with a low one (Al, Ga, In, Mg, Co and Ni): 42 of 42 pairs go the right way. This met our marks. The order within either group wasn't tested.", "Which way HfO2's phases move with more Y, Sr, Ba, Mg or Ce, against experiment: 5 of 6 go the right way. This met our marks. The wrong one is Mg's.", "Other dopants weren't checked, nor the effects of vacancies or strain.", "VASP's r²SCAN+rVV10 differs by 6% on 23 energies (of 36 meV per formula unit on average).", "In undoped crystals, on 33 energies (of 47 meV per formula unit on average), the differences from the RPA are 6% for r²SCAN+rVV10, 33% for r²SCAN, 13% for PBEsol, 35% for LDA and 50% for HSE06.", "A doped cell's stress-free phases are searched twice, the second time harder. So a lower form may remain.", "Another quasi-random arrangement of the dopants changed 84 energies between phases by 24% on average, and 28 meV per formula unit at most."], "energy_over_the_polar_phase_meV_per_formula_unit": {"monoclinic (P2₁/c)": {"r²SCAN+rVV10": -4.7, "r²SCAN": -17.9, "PBEsol": -19.0, "LDA": -5.5, "HSE06": -24.8, "methods_agree_on_the_sign": "yes"}, "antipolar orthorhombic (Pbca)": {"r²SCAN+rVV10": -35.9, "r²SCAN": -30.9, "PBEsol": -32.9, "LDA": -36.5, "HSE06": -27.7, "methods_agree_on_the_sign": "yes"}, "tetragonal (P4₂/nmc)": {"r²SCAN+rVV10": -8.8, "r²SCAN": -3.0, "PBEsol": -11.8, "LDA": -33.2, "HSE06": -4.3, "methods_agree_on_the_sign": "yes"}, "best-oriented polar": {"r²SCAN+rVV10": -23.0, "r²SCAN": -21.8, "PBEsol": -22.4, "LDA": -23.9, "HSE06": -21.1, "methods_agree_on_the_sign": "yes"}}, "lowest_of_these": {"r²SCAN+rVV10": "antipolar", "r²SCAN": "antipolar", "PBEsol": "antipolar", "LDA": "antipolar", "HSE06": "antipolar"}, "changes": {"from": "ZrO2 with Nd on 6.25% of the cation sites and compensating vacancies on 1.56% of the O sites, as a (001) film at 0% biaxial strain", "the monoclinic (P2₁/c) phase's energy over that of the polar phase in the film's named orientation, in meV per formula unit": {"r²SCAN+rVV10": 5.4, "r²SCAN": 4.5, "PBEsol": 7.5, "LDA": 9.1, "HSE06": 6.7, "methods_agree_on_the_sign": "yes"}, "the antipolar orthorhombic (Pbca) phase's energy over that of the polar phase in the film's named orientation, in meV per formula unit": {"r²SCAN+rVV10": -29.9, "r²SCAN": -29.0, "PBEsol": -29.0, "LDA": -30.4, "HSE06": -28.3, "methods_agree_on_the_sign": "yes"}, "the tetragonal (P4₂/nmc) phase's energy over that of the polar phase in the film's named orientation, in meV per formula unit": {"r²SCAN+rVV10": -17.0, "r²SCAN": -13.7, "PBEsol": -19.1, "LDA": -29.3, "HSE06": -15.7, "methods_agree_on_the_sign": "yes"}, "the best-oriented polar phase's energy over that of the polar phase in the film's named orientation, in meV per formula unit": {"r²SCAN+rVV10": -23.0, "r²SCAN": -21.8, "PBEsol": -22.4, "LDA": -23.9, "HSE06": -21.1, "methods_agree_on_the_sign": "yes"}, "the polar phase's gap, in eV": {"r²SCAN+rVV10": 0.06, "r²SCAN": 0.05, "PBEsol": 0.02, "LDA": 0.03, "HSE06": 0.06, "methods_agree_on_the_sign": "too close to tell"}, "the polar phase's last filled and first empty levels, in eV": {"HSE06": [0.04, 0.1]}}, "phases": {"polar orthorhombic (Pca2₁)": {"search": "PET-MAD relaxed 17 starts, of which 17 kept this phase, and r²SCAN+rVV10 refined 1.", "r²SCAN+rVV10": {"a_b_c_A": [5.189, 4.982, 5.192], "angles_deg": [89.7, 90.0, 90.0], "volume_per_cation_site_A3": 33.55, "by_element": {"Nd": {"coordination": 6.5, "bond_A": 2.34, "bader_charge_e": 2.2}, "Zr": {"coordination": 6.7, "bond_A": 2.129, "bader_charge_e": 2.68}, "O": {"coordination": 3.3, "bond_A": 2.133, "bader_charge_e": -1.35}}, "mean_anion_shifts_from_fluorite_A": {"tetragonal_along_a": 0.338, "polar_along_c": 0.291, "antipolar_along_c": 0.287}, "mean_stress_in_the_plane_GPa": -8.9, "rms_shift_from_the_pure_phase_A": 0.13}, "r²SCAN": {"a_b_c_A": [5.205, 4.994, 5.205], "angles_deg": [89.7, 90.0, 90.0]}, "PBEsol": {"a_b_c_A": [5.173, 4.972, 5.182], "angles_deg": [89.6, 90.0, 90.0]}, "LDA": {"a_b_c_A": [5.129, 4.938, 5.145], "angles_deg": [89.6, 89.9, 90.0]}, "gap_eV": {"r²SCAN+rVV10": 3.81, "r²SCAN": 3.85, "PBEsol": 3.35, "LDA": 3.33, "HSE06": 4.88}, "lowest_sites_found": [{"what": "anion vacancy", "bonded_sites": ["Nd", "Zr", "Zr"], "nearest_dopant_A": 2.0}]}, "monoclinic (P2₁/c)": {"search": "PET-MAD relaxed 18 starts, of which 18 kept this phase, and r²SCAN+rVV10 refined 2.", "r²SCAN+rVV10": {"a_b_c_A": [5.189, 4.982, 5.369], "angles_deg": [97.4, 90.1, 90.0], "volume_per_cation_site_A3": 34.41, "by_element": {"Nd": {"coordination": 6.1, "bond_A": 2.31, "bader_charge_e": 2.19}, "Zr": {"coordination": 6.6, "bond_A": 2.124, "bader_charge_e": 2.67}, "O": {"coordination": 3.3, "bond_A": 2.128, "bader_charge_e": -1.34}}, "mean_stress_in_the_plane_GPa": -9.0}, "r²SCAN": {"a_b_c_A": [5.205, 4.994, 5.41], "angles_deg": [97.6, 90.1, 90.0]}, "PBEsol": {"a_b_c_A": [5.173, 4.972, 5.382], "angles_deg": [97.8, 90.1, 90.0]}, "LDA": {"a_b_c_A": [5.129, 4.938, 5.326], "angles_deg": [97.7, 90.1, 90.0]}, "gap_eV": {"r²SCAN+rVV10": 3.97, "r²SCAN": 4.0, "PBEsol": 3.49, "LDA": 3.46, "HSE06": 5.03}, "last_filled_and_first_empty_levels'_shifts_from_the_polar_phase_eV": {"HSE06": [-0.12, 0.02]}, "lowest_sites_found": [{"what": "anion vacancy", "bonded_sites": ["Nd", "Zr", "Zr"], "nearest_dopant_A": 2.0}]}, "antipolar orthorhombic (Pbca)": {"search": "PET-MAD relaxed 18 starts, of which 18 kept this phase, and r²SCAN+rVV10 refined 1.", "r²SCAN+rVV10": {"a_b_c_A": [5.189, 4.982, 5.293], "angles_deg": [90.2, 90.2, 90.0], "volume_per_cation_site_A3": 34.21, "by_element": {"Nd": {"coordination": 6.5, "bond_A": 2.347, "bader_charge_e": 2.2}, "Zr": {"coordination": 6.7, "bond_A": 2.147, "bader_charge_e": 2.68}, "O": {"coordination": 3.4, "bond_A": 2.151, "bader_charge_e": -1.35}}, "mean_stress_in_the_plane_GPa": 0.0}, "r²SCAN": {"a_b_c_A": [5.205, 4.994, 5.303], "angles_deg": [90.2, 90.2, 90.0]}, "PBEsol": {"a_b_c_A": [5.173, 4.972, 5.281], "angles_deg": [90.2, 90.1, 90.0]}, "LDA": {"a_b_c_A": [5.129, 4.938, 5.242], "angles_deg": [90.2, 90.1, 90.0]}, "gap_eV": {"r²SCAN+rVV10": 3.91, "r²SCAN": 3.97, "PBEsol": 3.47, "LDA": 3.43, "HSE06": 4.98}, "last_filled_and_first_empty_levels'_shifts_from_the_polar_phase_eV": {"HSE06": [-0.12, -0.02]}, "lowest_sites_found": [{"what": "anion vacancy", "bonded_sites": ["Nd", "Zr", "Zr"], "nearest_dopant_A": 2.0}]}, "tetragonal (P4₂/nmc)": {"search": "PET-MAD relaxed 19 starts, of which 18 kept this phase, and r²SCAN+rVV10 refined 2.", "r²SCAN+rVV10": {"a_b_c_A": [5.189, 4.982, 5.216], "angles_deg": [90.1, 90.4, 90.0], "volume_per_cation_site_A3": 33.71, "by_element": {"Nd": {"coordination": 7.8, "bond_A": 2.386, "bader_charge_e": 2.22}, "Zr": {"coordination": 6.7, "bond_A": 2.149, "bader_charge_e": 2.69}, "O": {"coordination": 3.4, "bond_A": 2.159, "bader_charge_e": -1.35}}, "mean_stress_in_the_plane_GPa": -3.6, "rms_shift_from_the_pure_phase_A": 0.16, "share_of_Hf_and_Zr_with_eight_bonds_of_those_that_vacancies_allow": 0.91}, "r²SCAN": {"a_b_c_A": [5.205, 4.994, 5.242], "angles_deg": [90.1, 90.4, 90.0]}, "PBEsol": {"a_b_c_A": [5.173, 4.972, 5.188], "angles_deg": [90.1, 90.3, 90.0]}, "LDA": {"a_b_c_A": [5.129, 4.938, 5.11], "angles_deg": [90.2, 90.1, 90.0]}, "gap_eV": {"r²SCAN+rVV10": 4.42, "r²SCAN": 4.41, "PBEsol": 3.91, "LDA": 3.94, "HSE06": 5.55}, "last_filled_and_first_empty_levels'_shifts_from_the_polar_phase_eV": {"HSE06": [-0.04, 0.63]}, "lowest_sites_found": [{"what": "anion vacancy", "bonded_sites": ["Zr", "Zr", "Zr", "Zr"], "nearest_dopant_A": 4.1}]}, "best-oriented polar": {"search": "PET-MAD relaxed 18 starts, of which 18 kept this phase, and r²SCAN+rVV10 refined 1.", "r²SCAN+rVV10": {"a_b_c_A": [5.189, 4.982, 5.316], "angles_deg": [90.1, 90.0, 90.0], "volume_per_cation_site_A3": 34.36, "by_element": {"Nd": {"coordination": 6.4, "bond_A": 2.35, "bader_charge_e": 2.2}, "Zr": {"coordination": 6.6, "bond_A": 2.142, "bader_charge_e": 2.68}, "O": {"coordination": 3.3, "bond_A": 2.146, "bader_charge_e": -1.35}}, "mean_stress_in_the_plane_GPa": -1.0}, "r²SCAN": {"a_b_c_A": [5.205, 4.994, 5.332], "angles_deg": [90.1, 90.0, 90.0]}, "PBEsol": {"a_b_c_A": [5.173, 4.972, 5.302], "angles_deg": [90.1, 90.0, 90.0]}, "LDA": {"a_b_c_A": [5.129, 4.938, 5.258], "angles_deg": [90.1, 90.0, 90.0]}, "gap_eV": {"r²SCAN+rVV10": 3.82, "r²SCAN": 3.86, "PBEsol": 3.38, "LDA": 3.36, "HSE06": 4.89}, "last_filled_and_first_empty_levels'_shifts_from_the_polar_phase_eV": {"HSE06": [-0.06, -0.05]}}, "non-polar orthorhombic (Pbcn)": {"not_found": "It wasn't found without stress, so it wasn't tried as a film."}}, "r²SCAN+rVV10_structure_of_the_polar_phase": {"cell_A": [[10.378, 0.0, 0.0], [0.0, 9.963, 0.0], [0.003, 0.053, 10.384]], "fractional_positions": {"Nd": "0.0092 0.0015 0.0078; 0.2448 0.4955 0.2527", "Zr": "0.0157 0.0102 0.4987; 0.9797 0.2466 0.2539; 0.9809 0.2414 0.7515; 0.0139 0.5114 0.0013; 0.0148 0.5124 0.5021; 0.9867 0.7394 0.2508; 0.9819 0.7376 0.7464; 0.2378 0.0178 0.2559; 0.2321 0.0065 0.7459; 0.2617 0.2329 0.9835; 0.2646 0.2392 0.5066; 0.2330 0.5107 0.7484; 0.2660 0.7408 0.9958; 0.2649 0.7446 0.5002; 0.5150 0.0080 0.0031; 0.5171 0.0067 0.5036; 0.5033 0.2368 0.2600; 0.4862 0.2404 0.7525; 0.5128 0.5121 0.9946; 0.5127 0.5135 0.4955; 0.4833 0.7468 0.2469; 0.4833 0.7411 0.7479; 0.7409 0.0081 0.2502; 0.7347 0.0079 0.7520; 0.7633 0.2445 0.0007; 0.7668 0.2421 0.5039; 0.7306 0.5148 0.2489; 0.7309 0.5095 0.7463; 0.7659 0.7367 0.9938; 0.7654 0.7423 0.4990", "O": "0.1431 0.1643 0.1339; 0.1196 0.1560 0.3784; 0.1284 0.1469 0.6251; 0.1237 0.1521 0.8675; 0.0515 0.4169 0.1865; 0.1796 0.4121 0.4589; 0.0608 0.4165 0.6956; 0.1923 0.4179 0.9574; 0.1257 0.6614 0.1203; 0.1189 0.6479 0.3774; 0.1315 0.6470 0.6244; 0.1177 0.6416 0.8717; 0.0704 0.9194 0.2140; 0.1912 0.9224 0.4417; 0.0644 0.9099 0.6790; 0.1917 0.9054 0.9181; 0.3840 0.1400 0.1285; 0.3747 0.1107 0.3778; 0.3838 0.1068 0.6257; 0.3703 0.0974 0.8737; 0.4141 0.3555 0.4048; 0.3129 0.3353 0.6893; 0.4305 0.3405 0.9296; 0.3862 0.6166 0.1186; 0.3733 0.6197 0.3793; 0.3790 0.6024 0.6245; 0.3679 0.6048 0.8712; 0.3224 0.8584 0.1686; 0.4332 0.8477 0.4253; 0.3189 0.8397 0.6770; 0.4402 0.8379 0.9285; 0.6358 0.1447 0.1284; 0.6232 0.1433 0.3819; 0.6335 0.1458 0.6295; 0.6136 0.1454 0.8801; 0.5409 0.4137 0.1763; 0.6717 0.4048 0.4226; 0.5627 0.4085 0.6725; 0.6790 0.4106 0.9268; 0.6310 0.6468 0.1238; 0.6173 0.6487 0.3734; 0.6283 0.6455 0.6214; 0.6186 0.6466 0.8710; 0.5693 0.9161 0.1836; 0.6852 0.9102 0.4290; 0.5661 0.9105 0.6801; 0.6836 0.9134 0.9339; 0.8764 0.1191 0.1364; 0.8684 0.1058 0.3804; 0.8819 0.1040 0.6261; 0.8586 0.1140 0.8716; 0.8026 0.3454 0.1831; 0.9287 0.3437 0.4339; 0.8139 0.3407 0.6800; 0.9366 0.3370 0.9379; 0.8779 0.6069 0.1229; 0.8657 0.6054 0.3720; 0.8780 0.6033 0.6229; 0.8658 0.5936 0.8717; 0.8267 0.8486 0.1671; 0.9349 0.8375 0.4340; 0.8126 0.8386 0.6776; 0.9257 0.8250 0.9149"}}, "run_times": ["one phase's search with PET-MAD, and its r²SCAN+rVV10 relaxations in our DFT code, 10 runs (95 atoms): 572 to 2,931 s each on 8 vCPUs (AMD EPYC).", "tighter r²SCAN+rVV10 relaxations of the phases in our DFT code, 6 runs (95 atoms): 53 to 113 s each on 8 vCPUs (AMD EPYC 9755, Intel Xeon).", "one phase's r²SCAN+rVV10 relaxations in our DFT code as a clamped film, with starts and steps from PET-MAD, 5 runs (95 atoms): 154 to 588 s each on 8 vCPUs (AMD EPYC, AMD EPYC 9755, Intel Xeon).", "r²SCAN+rVV10 single points in our DFT code, with a search for lower electronic states and Bader charges (95 atoms): 1,719 s on 8 vCPUs (AMD EPYC 9755).", "the phases, bands and saddle relaxed again in r²SCAN, in our DFT code, with steps from PET-MAD (95 atoms): 2,185 s on 8 vCPUs (AMD EPYC 9755).", "tighter r²SCAN relaxations of the phases in our DFT code (95 atoms): 348 s on 8 vCPUs (AMD EPYC 9755).", "r²SCAN single points in our DFT code, with a search for lower electronic states (95 atoms): 839 s on 8 vCPUs (AMD EPYC 9755).", "the phases, bands and saddle relaxed again in PBEsol, in our DFT code, with steps from PET-MAD (95 atoms): 1,726 s on 8 vCPUs (AMD EPYC 9755).", "tighter PBEsol relaxations of the phases in our DFT code (95 atoms): 293 s on 8 vCPUs (AMD EPYC 9755).", "PBEsol single points in our DFT code, with a search for lower electronic states (95 atoms): 609 s on 8 vCPUs (AMD EPYC 9755).", "the phases, bands and saddle relaxed again in LDA, in our DFT code, with steps from PET-MAD (95 atoms): 1,113 s on 8 vCPUs (AMD EPYC 9755).", "tighter LDA relaxations of the phases in our DFT code (95 atoms): 179 s on 8 vCPUs (AMD EPYC 9755).", "LDA single points in our DFT code, with a search for lower electronic states (95 atoms): 408 s on 8 vCPUs (AMD EPYC 9755).", "HSE06 single points in our DFT code, with a search for lower electronic states (95 atoms): 62 s on one H100."]}